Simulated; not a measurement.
{"step": "C2H2* + O* → CHC* + OH*", "face": "Ru(10-11)", "about": "Part of a network of reactions for the thermal atomic layer deposition of Ru on itself. The slab was cut from the crystal at rev-vdW-DF2's lattice (a = 2.711, c = 4.276 Å), and is 6.5 Å thick, with its lowest 50% of atoms held. In rev-vdW-DF2 its surface energy is 10% above that of the lowest face that was tried, (0001). In rev-vdW-DF2's tests of this slab with Cl, CO and an adatom, a finer k-mesh than the energies' moved an energy of adsorption by up to 0.02 eV (1.0%), a wider cell (where the site was the same) by 0.008 eV (0.4%), and more held layers by 0.09 eV (4.8%), where the percentages are of those energies' mean size.", "method": "Plane-wave PAW DFT in our DFT code. rev-vdW-DF2 made the structures and vibrations, from starts that learned potentials proposed, and r²SCAN+rVV10, optB88-vdW and RPBE are single points on those structures. optB88-vdW is close kin to rev-vdW-DF2, so their agreement shows little, and RPBE has no dispersion, so it binds large fragments too weakly. A star marks what is adsorbed. Each fragment is alone in its cell on a clean face, where a film that grows is crowded and rough. Energies are electronic, with no zero-point energy unless they say so. The slab is Ru56, with its lowest 28 atoms held, in a cell of 0.93 nm² by 22.5 Å, with a dipole correction. Its k-mesh is 2×2 shifted for structures and 3×3 for energies, which are extrapolated from a Gaussian smearing of 0.2 eV. Each energy had a search for lower electronic states. rev-vdW-DF2's also tested for a magnet, and the other methods have spin only where it found one. Wavenumbers are with the slab held still, so by the reduced mass the stretch of a bond to one of its atoms is too low, by up to about half where that atom is much the lighter. Reactants and products are each at their lowest found, and apart, from runs that aren't among those timed here. Atoms count as bonded within 1.22 times the sum of their covalent radii plus 0.1 Å, and hollows of different stacking aren't told apart.", "search": "The learned potential PET-MAD began 18 scans and 40 guesses with the bonds half made, and refined the lowest, which it also tried at 24 other places. Another learned potential climbed from 32 copies of the lowest tops. DFT tried 1 of the lowest paths, and a lower one may exist. Moves between sites and conformers are taken to be faster than the step. One calculator jumped between all these structures, which is the likely cause of any warning on its trajectory's energy.", "known_errors": ["Against 15 barriers of small molecules on Ru, Rh, Ir and NiAl, derived from measurements (three are those of functionals that match molecular beams, one of them RPBE), the mean absolute error was 0.41 eV (46% of the mean size) in rev-vdW-DF2, 0.50 (55%) in r²SCAN+rVV10, 0.35 (39%) in optB88-vdW and 0.16 (18%) in RPBE. On average rev-vdW-DF2 put the 7 from the gas 0.56 eV (77%) too low, the 5 splittings on the surface 0.29 eV (31%) too low and the 3 recombinations 0.28 eV (22%) too high. In rev-vdW-DF2, 29 differences between them of over 0.2 eV (0.87 on average) were 58% off, and 86% had the right sign. So rev-vdW-DF2 missed our pass mark (0.2 eV and 25%, with differences under 50% off and 85% right in sign). RPBE met it. Trends between faces are barely tested. No measured case had a halogen, a precursor or a large ligand, or was on Mo or a silicide.", "A random 162 steps were searched again on PET-MAD alone, about three times as hard and from another seed. In rev-vdW-DF2 its top was over 0.1 eV lower (about 14% of a typical barrier) in 24, and that much higher in 11. Only 10 of the lower ones were converged saddles that lead to the products, and those were at most 0.5 eV lower.", "As a test of the program alone, VASP made r²SCAN+rVV10 single points on the same structures for 1099 steps of smaller fragments without spin. Its barriers differed from our DFT code's by a mean 0.004 eV (0.6% of their mean size), and by at most 0.03."], "outcome": "The top is a saddle that was converged on DFT's forces, with a negative curvature along its mode. DFT relaxations from its two sides gave the structures before and after it. Those could stop at 0.05 eV/Å, so either may be a shelf and no true minimum.", "top_above_the_reactants_eV": {"rev-vdW-DF2": 1.31, "r²SCAN+rVV10": 1.36, "optB88-vdW": 1.32, "RPBE": 1.36, "range": "0.05 eV, 4% of their mean size (0.05 eV without RPBE)"}, "reaction_energy_eV": {"rev-vdW-DF2": 0.33, "r²SCAN+rVV10": 0.25, "optB88-vdW": 0.35, "RPBE": 0.4, "range": "0.15 eV, 45% of their mean size (0.10 eV without RPBE)", "signs": "agree"}, "rates": {"about": "By transition-state theory, at kT/h over the highest in free energy of the top and the two sides, with no tunnelling, diffusion or count of equivalent paths. Where two fragments meet, a constant is per site, and is to be multiplied by both coverages. The adsorbate's atoms vibrate harmonically on a rigid slab, with imaginary modes and those under 50 cm⁻¹ raised to that, which understates the entropy of what is loosely bound.", "°C": [200, 300, 400], "forward": {"rev-vdW-DF2_zero_point_change_to_the_top_eV": -0.13, "rev-vdW-DF2_prefactor_over_the_top_at_300_°C_per_s": "8.0e+12", "log10_rate_constant_per_s": {"rev-vdW-DF2": [0.3, 2.5, 4.1], "r²SCAN+rVV10": [-0.3, 2.1, 3.7], "optB88-vdW": [0.2, 2.5, 4.1], "RPBE": [-0.3, 2.1, 3.7], "range": [0.6, 0.4, 0.4], "range_without_RPBE": [0.6, 0.4, 0.4]}}, "backward": {"rev-vdW-DF2_zero_point_change_to_the_top_eV": -0.12, "rev-vdW-DF2_prefactor_over_the_top_at_300_°C_per_s": "3.2e+12", "log10_rate_constant_per_s": {"rev-vdW-DF2": [3.2, 4.9, 6.0], "r²SCAN+rVV10": [1.9, 3.8, 5.1], "optB88-vdW": [3.4, 5.0, 6.1], "RPBE": [3.5, 5.1, 6.2], "range": [1.6, 1.3, 1.1], "range_without_RPBE": [1.5, 1.2, 1.0]}}}, "in_rev-vdW-DF2": {"apart": {"C2H2*": "C to 3 Ru (×2)", "O*": "O to 3 Ru", "CHC*": "C to 4 Ru; C to 2 Ru", "OH*": "O to 3 Ru"}, "along_the_path": {"before": {"eV_against_the_top_on_the_structures_mesh": -1.35, "parting_C1–H2_Å": 1.1, "forming_H2–O5_Å": 3.92, "bonded": "C to 3 Ru (×2); O to 3 Ru"}, "top": {"eV_against_the_top_on_the_structures_mesh": 0.0, "parting_C1–H2_Å": 1.34, "forming_H2–O5_Å": 1.31, "bonded": "C to 3 Ru (×2); O to 2 Ru"}, "after": {"eV_against_the_top_on_the_structures_mesh": -0.57, "parting_C1–H2_Å": 2.2, "forming_H2–O5_Å": 0.99, "bonded": "C to 3 Ru (×2); O to 2 Ru"}}, "at_the_top": {"bonds_to_the_slab_Å": {"C1–Ru(s)": [2.06, 2.14, 2.24], "C3–Ru(s)": [2.12, 2.13, 2.44], "O5–Ru(s)": [1.99, 1.99]}, "own_bonds_Å": {"C1–H2": 1.34, "C1–C3": 1.4, "C3–H4": 1.09}, "bader_charge_e": -1.3, "bader_charges_e": {"C1": -0.53, "H2": 0.4, "C3": -0.39, "H4": 0.1, "O5": -0.89}, "work_function_eV": {"clean": 5.2, "with_it": 5.08}, "d_band_centre_of_the_bonded_atoms_when_clean_eV": -1.38, "largest_move_of_a_slab_atom_Å": 0.11, "wavenumbers_cm-1": "1514i 204 295 307 344 441 465 492 514 706 884 1092 1166 1273 3038", "structure_Å": "C1 0.00 0.00 1.23; H2 -1.27 -0.14 1.64; C3 0.78 1.14 1.48; H4 0.90 1.67 2.42; O5 -2.55 0.00 1.44; Ru(s) -0.32 1.44 -0.32; Ru(s) -0.31 -1.38 -0.26; Ru(s) 1.92 0.02 0.08; Ru(s) 1.92 2.74 0.03; Ru(s) -2.98 1.41 0.10; Ru(s) -2.97 -1.39 0.09"}}, "run_times": ["a search for a fragment's poses with the learned potential PET-MAD (60 atoms): 196 s on 16 vCPUs (Intel Xeon).", "a search for a step's saddles with the learned potential PET-MAD (61 atoms): 638 s on 16 vCPUs (AMD EPYC).", "rev-vdW-DF2 search for a saddle and its ends in our DFT code, with the learned potential PET-MAD choosing the steps (61 atoms): 277 s on 16 vCPUs (AMD EPYC).", "rev-vdW-DF2 relaxation of a slab in our DFT code (56 atoms): 27 s on 16 vCPUs (AMD EPYC).", "rev-vdW-DF2 single point on a slab in our DFT code, with a search for lower electronic states, 3 runs (56 to 61 atoms): 19 to 223 s each on 16 vCPUs (AMD EPYC).", "r²SCAN+rVV10 single point on a slab in our DFT code, with a search for lower electronic states, 2 runs (56 to 61 atoms): 134 to 151 s each on 16 vCPUs (AMD EPYC).", "optB88-vdW single point on a slab in our DFT code, with a search for lower electronic states, 2 runs (56 to 61 atoms): 45 to 122 s each on 16 vCPUs (AMD EPYC, Intel Xeon).", "RPBE single point on a slab in our DFT code, with a search for lower electronic states, 2 runs (56 to 61 atoms): 65 to 177 s each on 16 vCPUs (Intel Xeon).", "searches for saddles and their ends with a learned potential, and not DFT (61 atoms): 10 s on one shared H100.", "rev-vdW-DF2 force constants of an adsorbate by finite differences in our DFT code (61 atoms): 411 s on 16 vCPUs (AMD EPYC)."]}